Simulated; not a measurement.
{"formula": "Sc4NiPt2Zn", "space_group": "R-3m", "property": "surface energy and work function", "of": {"face": "(0 0 0 1)", "terminations": ["Zn, with Sc at 1.02 Å beneath it as cut", "Sc, with Pt at 0.84 Å beneath it as cut"]}, "method": {"name": "r²SCAN on a slab", "program": "dft", "known_error": "In our r²SCAN tests, work functions were 0.2 eV too low on average and up to 0.7 (37 faces of 16 crystals), and five elements' mean surface energies within 21% of measurement; compounds' are untested."}, "notes": ["The surface stress is rough: in our test on one face of a metal, it went from 0.8 to 1.9 N/m with the mesh and the thickness.", "The cut breaks 21.7 Sc–Zn (2.85 to 2.89 Å), 16.3 Pt–Zn (3.25 Å), 16.3 Sc–Sc (3.35 Å) and 10.9 Sc–Pt (2.88 Å) bonds per nm², for the two new faces together.", "The slab's two sides differ, so its energy and stress are their means, and any pair of numbers is in the order of the terminations.", "The slab is bare and stoichiometric. A learned potential (PET-OMat) chose its cut and starting positions, from which r²SCAN relaxed it, with its middle held. A reconstruction may have been missed, and no other thickness was tried.", "The values leave out spin–orbit coupling."], "values": {"mean_surface_energy_J_per_m2": 1.42, "work_function_eV": [4.0, 2.76], "mean_tensile_surface_stress_averaged_over_directions_N_per_m": 1.7, "outer_atoms_move_out_from_slab_middle_A": [{"Zn": -0.12}, {"Sc": -0.06}]}, "structure": {"cell": {"a": 4.611, "c": 22.598}, "sites": [["Sc", "6c", 0, 0, 0.1216], ["Sc", "6c", 0, 0, 0.372], ["Ni", "3a", 0, 0, 0], ["Pt", "6c", 0, 0, 0.249], ["Zn", "3b", 0, 0, 0.5]], "relaxed_in": "r²SCAN", "starting_structure": "a calculated one from the Alexandria database", "slab": {"atoms": 16, "thickness_A": 15.1, "surface_cell": {"a": 4.61, "b": 4.61, "gamma": 120.0}}}, "ground_state": {"method": "r²SCAN", "program": "dft", "energy_above_hull_meV_per_atom": 11, "magnetic_order": "none"}, "notes_on_the_results": {"notes": ["Another cut of this face gives 1.39 J/m²."]}, "run_times": {"this_property": ["The learned potential PET-OMat, first guess at the structure, which DFT may not use (8 atoms): 8 s on 4 vCPUs (Intel Xeon).", "The learned potential PET-OMat, screening and relaxations of candidate slabs, 3 runs (at most 96 atoms): from 43 s (1 face) to 3.5 min (15 faces) on 16 vCPUs (AMD EPYC), summing to 5.1 min.", "r²SCAN relaxation in a fixed cell, 5 runs (cell with vacuum): from 14 s (16 atoms, 64 k-points, 5 steps) to 94 s (48 atoms, 20 k-points, 5 steps) on 16 vCPUs, summing to 4.2 min.", "r²SCAN single point, 6 runs: from 48 s (40 atoms, 49 k-points, cell with vacuum) to 79 s (16 atoms, 756 k-points) on 16 vCPUs, summing to 6.8 min.", "r²SCAN single point, 4 runs: from 70 s (16 atoms, 144 k-points, cell with vacuum) to 3.1 min (8 atoms, 1,428 k-points) on 4 vCPUs (Intel Xeon), summing to 9.1 min.", "Together these used 4.9 vCPU-hours.", "These runs were for 5 cuts of its faces together."]}}